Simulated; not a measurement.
{"material": "TaNi₃ on InAs(001)", "family": "metallic compounds on III–V and II–VI semiconductors", "design": {"semiconductor": "InAs", "face": "(001)", "contact": "TaNi3"}, "name": "TaNi₃ on InAs(001)", "semiconductor": "InAs", "semiconductor_face": "(001)", "contact": "TaNi3", "contact_structure": "relaxed from COD 1522612", "contact_space_group": "I4/mmm", "spin": "none, so any magnetic order is left out", "terminating_element": null, "segregated_element": null, "method": "Periodic cells of alternating semiconductor and contact, each with two interfaces and its own orientation of the contact, which takes the strain. The learned potential PET-MAD chose each cell's endings and arrangement. Our DFT code then relaxed all but the semiconductor's middle in r²SCAN (PAW, 480 eV). A barrier joins r²SCAN's Fermi level to the bulk's HSE06 band edges through the electrostatic potential in that middle, with spin–orbit coupling in the valence edge. It and the interface energy are means of the cell's two interfaces. The interface energy is against the bulk semiconductor and the strained contact, whose strain energy is the learned potential's, at the chemical potentials given, which are in the middle of any range that is left free, and against the pure element for any added atoms. That with no reservoir has each cell at the potentials that favour it least, of those that the two crystals allow. A relaxation has settled once its forces are under 0.12 eV/Å and the next step promises under 0.03 eV, or once they are under 0.35 eV/Å and two steps have gained under 0.03 eV.", "check_against_measurements": {"summary": "This method failed its comparison with measurements on such contacts. Against 47 published barriers of cleanly laid contacts on III–V crystals, nearly all pure metals and two on an antimony-covered face, it was 0.30 eV off (root mean square), and 0.19 eV too low on average. The difference between two contacts on one crystal was 0.22 eV off, which is worse than the 0.17 eV of predicting none, though the difference between two semiconductors under one metal did beat that. These compounds, the ordered alloys and interface energies are unchecked. So these values are this method's, and aren't known to be a real contact's.", "properties": {}}, "notes": ["arsenic's chemical potential is against its layers as r²SCAN relaxed them, which lie much further apart than in grey arsenic", "every interface is clean and at 0 K; the search lets the outer 3 to 4 Å of each crystal mix, which for a reactive metal can take up most or all of the contact, as that may be only 11 Å thick", "the search is short and can miss the lowest arrangement, and the barriers have no image lowering or band bending", "the k-mesh is shifted to leave out the zone's centre, so states at a band's very edge aren't sampled; a negative barrier means that the Fermi level lies in the band, and its size is rough", "VASP supplied the band edges' small steps from the k-mesh to the true extrema, and the spin–orbit shift"], "caution": "Some of these results are doubtful; see the notes after them.", "electron_barrier_eV": -0.38, "hole_barrier_eV": 0.63, "hse06_band_gap_eV": 0.25, "interface_energy_J_per_m2": 0.87, "interface_energy_with_no_reservoir_J_per_m2": 1.31, "values_are": "means over the cells", "cells_without_a_result": 0, "barrier_standard_error_eV": 0.08, "barrier_standard_error_is": "from the 0.14 eV by which such a contact's cells usually scatter", "chemical_potentials_against_the_elements_eV": {"In": -0.39, "As": -0.39, "Ta": -0.68, "Ni": -0.23}, "cells": [{"contact_face": "(101)", "contact_strains_percent": [4.8, -4.0], "area_angstrom2": 74.6, "formula": "As34In29Ni70Ta20", "electron_barrier_eV": -0.4, "hole_barrier_eV": 0.65, "interface_energy_J_per_m2": 0.9, "rough_electron_barriers_at_the_semiconductors_upper_and_lower_faces_from_the_field_in_its_middle_eV": [-0.24, -0.57], "k_mesh": [4, 4, 1], "largest_force_eV_per_angstrom": 0.051, "relaxation_settled": true, "thickest_mixed_layer_angstrom": 0.0, "contact_atoms": 90, "contact_atoms_over_3.6_angstrom_from_the_semiconductors": 51, "structure_from_the_learned_potential": {"lattice_angstrom": [[-8.638, 0.0, 0.0], [-4.319, -8.638, 0.0], [-3.357, -1.496, 37.414]], "species": ["Ni", "Ni", "Ni", "Ni", "Ni", "Ni", "Ni", "Ni", "Ni", "Ni", "Ta", "Ta", "Ta", "Ta", "Ta", "Ni", "Ni", "Ni", "Ni", "Ni", "Ni", "Ni", "Ni", "Ni", "Ni", "As", "As", "As", "As", "As", "In", "In", "In", "In", "As", "As", "As", "As", "In", "In", "In", "In", "As", "As", "As", "As", "In", "In", "In", "In", "As", "As", "As", "As", "In", "In", "In", "In", "As", "As", "As", "As", "In", "In", "In", "In", "As", "As", "As", "As", "In", "In", "In", "In", "As", "As", "As", "As", "In", "In", "In", "In", "As", "In", "As", "As", "As", "As", "Ni", "Ni", "Ni", "Ni", "Ni", "Ni", "Ni", "Ni", "Ni", "Ni", "Ni", "Ni", "Ni", "Ni", "Ni", "Ta", "Ta", "Ta", "Ta", "Ta", "Ni", "Ni", "Ni", "Ni", "Ni", "Ni", "Ni", "Ni", "Ni", "Ni", "Ni", "Ni", "Ni", "Ni", "Ni", "Ta", "Ta", "Ta", "Ta", "Ta", "Ni", "Ni", "Ni", "Ni", "Ni", "Ni", "Ni", "Ni", "Ni", "Ni", "Ni", "Ni", "Ni", "Ni", "Ni", "Ta", "Ta", "Ta", "Ta", "Ta", "Ni", "Ni", "Ni", "Ni", "Ni"], "cartesian_positions_angstrom": [[-6.116, -4.667, -14.287], [-6.117, -8.14, -14.282], [-1.811, -2.951, -14.262], [-6.128, -1.212, -14.264], [-10.456, -6.403, -14.257], [-7.833, -6.402, -13.475], [-7.84, -2.946, -13.453], [-3.522, -1.219, -13.447], [-12.163, -8.132, -13.428], [-3.524, -4.672, -13.427], [-5.247, -6.405, -12.707], [-5.25, -2.932, -12.679], [-9.566, -4.686, -12.662], [-0.931, -1.238, -12.669], [-9.566, -8.116, -12.658], [-7.029, -4.689, -11.846], [-7.037, -8.113, -11.837], [-7.053, -1.244, -11.78], [-2.732, -2.927, -11.769], [-11.369, -6.404, -11.742], [-8.81, -6.386, -10.99], [-4.609, -4.659, -10.925], [-4.606, -8.156, -10.922], [-8.845, -3.036, -10.945], [-4.544, -1.145, -10.942], [-6.378, -6.399, -10.23], [-10.925, -4.653, -10.221], [-10.914, -8.161, -10.22], [-6.452, -2.989, -10.213], [-2.169, -1.173, -10.212], [-8.606, -4.331, -8.578], [-4.329, -0.012, -8.52], [-0.11, -0.036, -8.364], [-4.443, -4.313, -8.347], [-4.328, -6.494, -6.854], [-8.622, -6.476, -6.967], [-8.637, -2.221, -6.892], [-4.321, -2.13, -6.872], [-6.478, -2.16, -5.344], [-2.16, -2.16, -5.344], [-6.478, -6.478, -5.344], [-10.797, -6.478, -5.344], [-6.478, 0.0, -3.818], [-2.16, 0.0, -3.818], [-6.478, -4.319, -3.818], [-2.16, -4.319, -3.818], [-4.319, -4.319, -2.29], [-8.638, -4.319, -2.29], [-8.638, 0.0, -2.29], [-4.319, 0.0, -2.29], [-4.319, -2.16, -0.764], [-8.638, -2.16, -0.764], [-4.319, -6.478, -0.764], [-8.638, -6.478, -0.764], [-10.797, -6.478, 0.764], [-6.478, -6.478, 0.764], [-6.478, -2.16, 0.764], [-2.16, -2.16, 0.764], [-2.16, -4.319, 2.29], [-6.478, -4.319, 2.29], [-6.478, 0.0, 2.29], [-2.16, 0.0, 2.29], [-4.319, 0.0, 3.818], [0.0, 0.0, 3.818], [-4.319, -4.319, 3.818], [-8.638, -4.319, 3.818], [-8.638, -6.478, 5.344], [-4.319, -6.478, 5.344], [-4.319, -2.16, 5.344], [-8.638, -2.16, 5.344], [-2.151, -2.15, 6.802], [-6.492, -2.099, 6.846], [-10.795, -6.544, 6.872], [-6.476, -6.46, 6.906], [-2.188, -4.314, 8.337], [-2.141, -0.047, 8.403], [-6.517, -4.254, 8.427], [-6.582, -0.011, 8.485], [-4.349, -0.685, 9.723], [-8.79, -3.638, 9.781], [-4.268, -3.617, 9.818], [-8.749, -0.518, 10.09], [-4.718, -6.319, 11.03], [-6.824, -4.393, 11.748], [-7.417, -7.84, 11.904], [-10.881, -6.15, 11.941], [-6.637, -1.061, 12.069], [-2.455, -2.643, 12.092], [-8.619, -2.468, 12.17], [-4.072, -4.462, 12.44], [-4.217, -1.105, 12.501], [-12.499, -7.935, 12.484], [-8.591, -6.063, 12.609], [-5.83, -6.386, 13.128], [-1.564, -0.667, 13.092], [-10.104, -7.909, 13.351], [-10.176, -4.367, 13.333], [-5.847, -2.763, 13.432], [-3.255, -6.17, 14.18], [-7.627, -1.012, 14.197], [-7.68, -4.395, 14.223], [-3.356, -2.733, 14.232], [-7.672, -7.881, 14.232], [-9.389, -2.641, 14.906], [-5.071, -4.519, 14.95], [-5.032, -7.9, 14.971], [-5.058, -1.006, 15.026], [-9.382, -6.142, 15.03], [-6.794, -6.173, 15.778], [-2.481, -0.976, 15.798], [-11.111, -7.907, 15.809], [-2.473, -4.419, 15.808], [-6.792, -2.73, 15.819], [-4.225, -2.74, 16.611], [-8.541, -4.403, 16.604], [-4.182, -6.174, 16.598], [-8.527, -7.894, 16.625], [-8.526, -0.994, 16.601], [-1.62, -2.702, 17.418], [-5.936, -4.455, 17.427], [-10.264, -6.165, 17.446], [-5.94, -7.892, 17.422], [-5.941, -0.99, 17.451], [-7.685, -2.718, 18.252], [-3.364, -4.439, 18.247], [-7.686, -6.16, 18.236], [-12.006, -7.902, 18.249], [-3.367, -0.993, 18.241], [-0.789, -0.985, 19.05], [-5.109, -2.72, 19.056], [-9.429, -4.438, 19.053], [-5.103, -6.173, 19.052], [-9.424, -7.896, 19.056], [-2.52, -2.712, 19.872], [-6.838, -4.446, 19.874], [-11.166, -6.168, 19.877], [-6.842, -7.895, 19.867], [-6.844, -0.989, 19.88], [-8.581, -2.714, 20.699], [-4.261, -4.443, 20.699], [-8.577, -6.166, 20.69], [-4.263, -7.898, 20.701], [-4.258, -0.989, 20.692], [-6.006, -2.72, 21.505], [-10.325, -4.44, 21.502], [-6.004, -6.172, 21.507], [-10.322, -7.898, 21.497], [-1.687, -0.987, 21.506], [-7.744, -0.99, 22.32], [-3.42, -2.715, 22.317], [-7.737, -4.444, 22.315], [-3.426, -6.17, 22.318], [-7.732, -7.899, 22.304]]}, "structure_relaxed_in_r2scan": {"lattice_angstrom": [[-8.638, 0.0, 0.0], [-4.319, -8.638, 0.0], [-3.398, -1.497, 37.391]], "species": ["Ni", "Ni", "Ni", "Ni", "Ni", "Ni", "Ni", "Ni", "Ni", "Ni", "Ta", "Ta", "Ta", "Ta", "Ta", "Ni", "Ni", "Ni", "Ni", "Ni", "Ni", "Ni", "Ni", "Ni", "Ni", "As", "As", "As", "As", "As", "In", "In", "In", "In", "As", "As", "As", "As", "In", "In", "In", "In", "As", "As", "As", "As", "In", "In", "In", "In", "As", "As", "As", "As", "In", "In", "In", "In", "As", "As", "As", "As", "In", "In", "In", "In", "As", "As", "As", "As", "In", "In", "In", "In", "As", "As", "As", "As", "In", "In", "In", "In", "As", "In", "As", "As", "As", "As", "Ni", "Ni", "Ni", "Ni", "Ni", "Ni", "Ni", "Ni", "Ni", "Ni", "Ni", "Ni", "Ni", "Ni", "Ni", "Ta", "Ta", "Ta", "Ta", "Ta", "Ni", "Ni", "Ni", "Ni", "Ni", "Ni", "Ni", "Ni", "Ni", "Ni", "Ni", "Ni", "Ni", "Ni", "Ni", "Ta", "Ta", "Ta", "Ta", "Ta", "Ni", "Ni", "Ni", "Ni", "Ni", "Ni", "Ni", "Ni", "Ni", "Ni", "Ni", "Ni", "Ni", "Ni", "Ni", "Ta", "Ta", "Ta", "Ta", "Ta", "Ni", "Ni", "Ni", "Ni", "Ni"], "cartesian_positions_angstrom": [[-6.127, -4.667, -14.277], [-6.131, -8.133, -14.273], [-1.821, -2.953, -14.261], [-6.136, -1.203, -14.264], [-10.46, -6.399, -14.258], [-7.85, -6.398, -13.462], [-7.854, -2.939, -13.451], [-3.538, -1.214, -13.442], [-12.174, -8.119, -13.427], [-3.54, -4.675, -13.426], [-5.266, -6.401, -12.71], [-5.267, -2.921, -12.697], [-9.579, -4.683, -12.673], [-0.949, -1.234, -12.691], [-9.583, -8.104, -12.665], [-7.051, -4.671, -11.835], [-7.062, -8.108, -11.822], [-7.07, -1.223, -11.795], [-2.744, -2.929, -11.785], [-11.376, -6.396, -11.744], [-8.796, -6.359, -10.962], [-4.622, -4.652, -10.918], [-4.62, -8.159, -10.914], [-8.83, -3.02, -10.952], [-4.536, -1.146, -10.943], [-6.372, -6.388, -10.223], [-10.92, -4.636, -10.219], [-10.914, -8.167, -10.211], [-6.426, -2.961, -10.216], [-2.149, -1.178, -10.208], [-8.592, -4.346, -8.61], [-4.323, -0.003, -8.537], [-0.133, -0.011, -8.362], [-4.475, -4.333, -8.352], [-4.319, -6.491, -6.825], [-8.632, -6.473, -6.958], [-8.637, -2.222, -6.904], [-4.321, -2.132, -6.88], [-6.478, -2.16, -5.344], [-2.16, -2.16, -5.344], [-6.478, -6.478, -5.344], [-10.797, -6.478, -5.344], [-6.478, 0.0, -3.818], [-2.16, 0.0, -3.818], [-6.478, -4.319, -3.818], [-2.16, -4.319, -3.818], [-4.319, -4.319, -2.29], [-8.638, -4.319, -2.29], [-8.638, 0.0, -2.29], [-4.319, 0.0, -2.29], [-4.319, -2.16, -0.764], [-8.638, -2.16, -0.764], [-4.319, -6.478, -0.764], [-8.638, -6.478, -0.764], [-10.797, -6.478, 0.764], [-6.478, -6.478, 0.764], [-6.478, -2.16, 0.764], [-2.16, -2.16, 0.764], [-2.16, -4.319, 2.29], [-6.478, -4.319, 2.29], [-6.478, 0.0, 2.29], [-2.16, 0.0, 2.29], [-4.319, 0.0, 3.818], [0.0, 0.0, 3.818], [-4.319, -4.319, 3.818], [-8.638, -4.319, 3.818], [-8.638, -6.478, 5.344], [-4.319, -6.478, 5.344], [-4.319, -2.16, 5.344], [-8.638, -2.16, 5.344], [-2.146, -2.156, 6.839], [-6.492, -2.107, 6.891], [-10.798, -6.554, 6.895], [-6.475, -6.473, 6.92], [-2.2, -4.33, 8.355], [-2.128, -0.039, 8.42], [-6.528, -4.293, 8.446], [-6.61, -0.009, 8.511], [-4.353, -0.719, 9.732], [-8.793, -3.615, 9.798], [-4.274, -3.586, 9.85], [-8.779, -0.575, 10.174], [-4.682, -6.301, 10.995], [-6.768, -4.382, 11.775], [-7.402, -7.828, 11.861], [-10.893, -6.16, 11.997], [-6.591, -1.056, 12.063], [-2.446, -2.655, 12.104], [-8.59, -2.502, 12.229], [-4.072, -4.489, 12.449], [-4.159, -1.072, 12.564], [-12.49, -7.929, 12.472], [-8.569, -6.051, 12.57], [-5.811, -6.408, 13.118], [-1.54, -0.636, 13.04], [-10.075, -7.904, 13.362], [-10.161, -4.374, 13.349], [-5.823, -2.745, 13.439], [-3.268, -6.18, 14.199], [-7.634, -1.006, 14.188], [-7.691, -4.381, 14.225], [-3.366, -2.748, 14.24], [-7.675, -7.852, 14.223], [-9.386, -2.63, 14.9], [-5.076, -4.52, 14.941], [-5.035, -7.902, 14.964], [-5.04, -0.99, 15.028], [-9.366, -6.134, 15.025], [-6.803, -6.162, 15.782], [-2.488, -0.971, 15.782], [-11.11, -7.906, 15.803], [-2.475, -4.423, 15.802], [-6.791, -2.726, 15.805], [-4.224, -2.739, 16.607], [-8.546, -4.388, 16.603], [-4.177, -6.17, 16.597], [-8.533, -7.883, 16.63], [-8.51, -0.991, 16.593], [-1.624, -2.7, 17.408], [-5.937, -4.455, 17.418], [-10.264, -6.163, 17.441], [-5.944, -7.889, 17.413], [-5.94, -0.986, 17.449], [-7.687, -2.711, 18.244], [-3.367, -4.436, 18.238], [-7.694, -6.152, 18.224], [-12.017, -7.901, 18.233], [-3.372, -0.99, 18.224], [-0.799, -0.984, 19.041], [-5.116, -2.716, 19.048], [-9.435, -4.43, 19.048], [-5.114, -6.168, 19.044], [-9.431, -7.89, 19.053], [-2.53, -2.709, 19.863], [-6.849, -4.442, 19.867], [-11.17, -6.169, 19.866], [-6.856, -7.891, 19.855], [-6.844, -0.981, 19.87], [-8.591, -2.71, 20.688], [-4.273, -4.443, 20.687], [-8.589, -6.163, 20.679], [-4.275, -7.897, 20.683], [-4.271, -0.986, 20.679], [-6.02, -2.712, 21.482], [-10.339, -4.436, 21.481], [-6.019, -6.172, 21.477], [-10.34, -7.891, 21.482], [-1.701, -0.979, 21.477], [-7.776, -0.981, 22.31], [-3.45, -2.706, 22.304], [-7.768, -4.44, 22.304], [-3.457, -6.165, 22.307], [-7.769, -7.893, 22.297]]}}, {"contact_face": "(101)", "contact_strains_percent": [-1.0, -4.7], "area_angstrom2": 111.9, "formula": "As50In43Ni105Ta32", "electron_barrier_eV": -0.35, "hole_barrier_eV": 0.6, "interface_energy_J_per_m2": 0.87, "k_mesh": [4, 2, 1], "largest_force_eV_per_angstrom": 0.035, "relaxation_settled": true, "thickest_mixed_layer_angstrom": 2.0, "contact_atoms": 137, "contact_atoms_over_3.6_angstrom_from_the_semiconductors": 82, "structure_from_the_learned_potential": {"lattice_angstrom": [[4.319, 8.638, 0.0], [-8.638, 8.638, 0.0], [0.138, 0.325, 37.434]], "species": ["Ni", "Ni", "Ni", "Ni", "Ni", "Ni", "Ni", "Ni", "Ta", "Ta", "Ta", "Ta", "Ta", "Ta", "Ta", "Ta", "Ni", "Ni", "Ni", "Ni", "Ni", "Ni", "Ni", "Ni", "Ni", "Ni", "Ni", "Ni", "Ni", "Ni", "Ni", "Ni", "As", "As", "As", "As", "As", "As", "As", "As", "In", "In", "In", "In", "In", "In", "As", "As", "As", "As", "As", "As", "In", "In", "In", "In", "In", "In", "As", "As", "As", "As", "As", "As", "In", "In", "In", "In", "In", "In", "As", "As", "As", "As", "As", "As", "In", "In", "In", "In", "In", "In", "As", "As", "As", "As", "As", "As", "In", "In", "In", "In", "In", "In", "As", "As", "As", "As", "As", "As", "In", "In", "In", "In", "In", "In", "As", "As", "As", "As", "As", "As", "In", "In", "In", "In", "In", "Ni", "In", "In", "As", "As", "As", "As", "As", "As", "Ni", "Ni", "Ni", "Ni", "Ni", "Ni", "Ni", "Ni", "Ni", "Ni", "Ni", "Ni", "Ni", "Ni", "Ni", "Ni", "Ta", "Ta", "Ta", "Ta", "Ta", "Ta", "Ta", "Ta", "Ni", "Ni", "Ni", "Ni", "Ni", "Ni", "Ni", "Ni", "Ni", "Ni", "Ni", "Ni", "Ni", "Ni", "Ni", "Ni", "Ni", "Ni", "Ni", "Ni", "Ni", "Ni", "Ni", "Ni", "Ta", "Ta", "Ta", "Ta", "Ta", "Ta", "Ta", "Ta", "Ni", "Ni", "Ni", "Ni", "Ni", "Ni", "Ni", "Ni", "Ni", "Ni", "Ni", "Ni", "Ni", "Ni", "Ni", "Ni", "Ni", "Ni", "Ni", "Ni", "Ni", "Ni", "Ni", "Ni", "Ta", "Ta", "Ta", "Ta", "Ta", "Ta", "Ta", "Ta", "Ni", "Ni", "Ni", "Ni", "Ni", "Ni", "Ni", "Ni", "Ni", "Ni", "Ni", "Ni", "Ni", "Ni", "Ni", "Ni"], "cartesian_positions_angstrom": [[-6.009, 8.278, -13.945], [1.536, 3.95, -13.929], [-0.621, 12.589, -13.93], [0.458, 8.272, -13.92], [-3.31, 10.447, -13.919], [-4.395, 14.764, -13.918], [-2.217, 6.142, -13.919], [-1.151, 1.82, -13.914], [-4.557, 6.324, -13.127], [0.826, 10.639, -13.104], [1.904, 6.314, -13.107], [-8.324, 8.512, -13.097], [-2.937, 12.81, -13.092], [-5.648, 10.64, -13.089], [-0.766, 4.196, -13.078], [-1.847, 8.517, -13.067], [-3.16, 4.445, -12.23], [-4.231, 8.764, -12.222], [2.22, 8.75, -12.214], [-5.356, 13.06, -12.207], [-2.588, 15.278, -12.188], [-0.419, 6.618, -12.156], [0.648, 2.314, -12.156], [-1.52, 10.929, -12.152], [-4.993, 15.522, -11.345], [-2.807, 6.899, -11.334], [-3.915, 11.18, -11.315], [-1.757, 2.57, -11.319], [-1.204, 13.367, -11.236], [-6.597, 9.049, -11.234], [-0.126, 9.037, -11.131], [0.936, 4.716, -11.121], [-3.655, 13.695, -10.669], [-0.403, 0.724, -10.632], [-5.125, 7.164, -10.628], [0.242, 11.516, -10.598], [-1.501, 5.057, -10.582], [1.351, 7.143, -10.559], [-6.266, 11.51, -10.522], [-2.519, 9.339, -10.514], [-0.175, 8.622, -8.527], [0.296, 4.353, -8.541], [-0.701, 12.85, -8.274], [-7.991, 8.714, -8.214], [-5.134, 8.527, -8.178], [-3.549, 12.938, -8.094], [0.008, 2.271, -6.906], [-0.009, 6.479, -6.939], [0.001, 10.704, -6.875], [-4.296, 6.377, -6.892], [-4.327, 10.724, -6.913], [-4.333, 15.15, -6.89], [-6.478, 6.478, -5.344], [-6.478, 10.797, -5.344], [2.16, 6.478, -5.344], [-2.16, 2.16, -5.344], [-2.16, 6.478, -5.344], [-2.16, 10.797, -5.344], [-6.478, 8.638, -3.818], [-6.478, 12.957, -3.818], [2.16, 8.638, -3.818], [-2.16, 4.319, -3.818], [-2.16, 8.638, -3.818], [-2.16, 12.957, -3.818], [0.0, 12.957, -2.29], [-4.319, 8.638, -2.29], [-4.319, 12.957, -2.29], [-4.319, 17.276, -2.29], [0.0, 4.319, -2.29], [0.0, 8.638, -2.29], [-4.319, 6.478, -0.764], [-4.319, 10.797, -0.764], [-4.319, 15.116, -0.764], [0.0, 2.16, -0.764], [0.0, 6.478, -0.764], [0.0, 10.797, -0.764], [-2.16, 2.16, 0.764], [-2.16, 6.478, 0.764], [-2.16, 10.797, 0.764], [-2.16, 15.116, 0.764], [-6.478, 10.797, 0.764], [2.16, 6.478, 0.764], [-2.16, 4.319, 2.29], [-2.16, 8.638, 2.29], [-2.16, 12.957, 2.29], [-6.478, 8.638, 2.29], [-6.478, 12.957, 2.29], [2.16, 8.638, 2.29], [-4.319, 17.276, 3.818], [0.0, 4.319, 3.818], [0.0, 8.638, 3.818], [0.0, 12.957, 3.818], [-4.319, 8.638, 3.818], [-4.319, 12.957, 3.818], [0.0, 2.16, 5.344], [0.0, 6.478, 5.344], [0.0, 10.797, 5.344], [-4.319, 6.478, 5.344], [-4.319, 10.797, 5.344], [-4.319, 15.116, 5.344], [-2.142, 15.188, 6.865], [-6.46, 10.836, 6.897], [2.135, 6.392, 6.869], [2.14, 10.831, 6.816], [-2.16, 6.403, 6.879], [-2.152, 10.795, 6.841], [2.295, 8.645, 8.271], [-2.344, 12.99, 8.351], [-1.987, 8.594, 8.362], [-6.363, 8.692, 8.476], [-2.036, 4.243, 8.497], [1.704, 4.301, 8.612], [0.023, 0.997, 9.684], [-0.082, 12.69, 9.725], [-4.612, 13.721, 9.804], [0.233, 8.097, 9.798], [-4.083, 9.133, 9.884], [-0.249, 3.695, 9.937], [0.818, 5.544, 11.389], [-3.926, 11.62, 11.5], [-1.691, 3.334, 11.771], [3.575, 7.553, 11.756], [-0.239, 9.912, 11.789], [-1.316, 14.117, 11.827], [-2.891, 7.462, 11.888], [-6.57, 9.739, 11.895], [0.231, 12.245, 12.339], [-3.672, 14.313, 12.371], [-0.329, 1.428, 12.375], [1.221, 7.949, 12.449], [-5.241, 7.862, 12.555], [-6.394, 12.128, 12.588], [-2.525, 9.884, 12.594], [-1.591, 5.649, 12.598], [1.586, 10.323, 13.379], [2.619, 5.967, 13.397], [-2.186, 12.453, 13.412], [-7.653, 8.116, 13.418], [-1.134, 8.076, 13.468], [-0.094, 3.815, 13.473], [-3.924, 5.938, 13.503], [-4.937, 10.246, 13.566], [-4.579, 12.69, 14.247], [0.288, 6.208, 14.285], [2.952, 8.396, 14.288], [-0.796, 10.542, 14.314], [-1.952, 14.849, 14.343], [-2.461, 4.051, 14.352], [-7.316, 10.545, 14.37], [-3.513, 8.357, 14.39], [-3.116, 10.755, 15.151], [0.646, 8.595, 15.141], [1.738, 4.28, 15.143], [-4.25, 15.065, 15.147], [-1.0, 2.105, 15.171], [-0.459, 12.901, 15.182], [-2.059, 6.41, 15.179], [-5.864, 8.568, 15.189], [1.013, 10.956, 15.988], [2.096, 6.656, 15.962], [-2.776, 13.113, 15.975], [-1.664, 8.804, 15.986], [-0.591, 4.48, 15.972], [-8.179, 8.788, 15.981], [-5.447, 10.97, 15.984], [-4.398, 6.627, 15.998], [2.469, 9.021, 16.814], [-5.084, 13.34, 16.795], [-1.304, 11.177, 16.824], [-0.218, 6.859, 16.798], [0.855, 2.546, 16.829], [-6.721, 6.853, 16.83], [-4.002, 9.024, 16.836], [-2.926, 4.699, 16.829], [-4.726, 15.71, 17.662], [-3.633, 11.398, 17.663], [0.147, 9.233, 17.665], [1.229, 4.921, 17.653], [-6.339, 9.236, 17.662], [-0.946, 13.548, 17.67], [-2.552, 7.077, 17.664], [-1.476, 2.759, 17.665], [-0.03, 0.817, 18.508], [-3.273, 13.773, 18.509], [0.513, 11.614, 18.513], [1.59, 7.297, 18.507], [-5.964, 11.617, 18.504], [-4.888, 7.295, 18.509], [-2.184, 9.456, 18.512], [-1.103, 5.14, 18.503], [1.969, 9.678, 19.335], [-5.591, 13.996, 19.331], [-1.811, 11.836, 19.339], [-0.728, 7.52, 19.334], [0.351, 3.203, 19.334], [-7.213, 7.517, 19.335], [-4.51, 9.68, 19.334], [-3.429, 5.36, 19.334], [3.422, 7.739, 20.164], [-4.136, 12.059, 20.164], [-0.353, 9.901, 20.165], [0.726, 5.583, 20.159], [-6.834, 9.9, 20.161], [-1.436, 14.218, 20.165], [-3.053, 7.74, 20.162], [-1.973, 3.422, 20.164], [-3.769, 14.434, 21.007], [-2.687, 10.117, 21.004], [1.095, 7.962, 21.008], [-6.466, 12.279, 21.003], [-5.384, 7.961, 21.004], [0.016, 12.28, 21.008], [-1.605, 5.799, 21.003], [-0.527, 1.48, 21.007], [-7.716, 8.172, 21.848], [-2.317, 12.491, 21.851], [1.466, 10.337, 21.855], [2.544, 6.015, 21.85], [-5.012, 10.337, 21.851], [-3.932, 6.017, 21.846], [-1.232, 8.176, 21.853], [-0.157, 3.855, 21.852], [2.922, 8.401, 22.701], [-4.64, 12.715, 22.696], [-0.861, 10.551, 22.683], [0.223, 6.231, 22.677], [-7.336, 10.554, 22.68], [-6.263, 6.233, 22.686], [-3.545, 8.403, 22.692], [-2.473, 4.087, 22.7]]}, "structure_relaxed_in_r2scan": {"lattice_angstrom": [[4.319, 8.638, 0.0], [-8.638, 8.638, 0.0], [0.114, 0.359, 37.426]], "species": ["Ni", "Ni", "Ni", "Ni", "Ni", "Ni", "Ni", "Ni", "Ta", "Ta", "Ta", "Ta", "Ta", "Ta", "Ta", "Ta", "Ni", "Ni", "Ni", "Ni", "Ni", "Ni", "Ni", "Ni", "Ni", "Ni", "Ni", "Ni", "Ni", "Ni", "Ni", "Ni", "As", "As", "As", "As", "As", "As", "As", "As", "In", "In", "In", "In", "In", "In", "As", "As", "As", "As", "As", "As", "In", "In", "In", "In", "In", "In", "As", "As", "As", "As", "As", "As", "In", "In", "In", "In", "In", "In", "As", "As", "As", "As", "As", "As", "In", "In", "In", "In", "In", "In", "As", "As", "As", "As", "As", "As", "In", "In", "In", "In", "In", "In", "As", "As", "As", "As", "As", "As", "In", "In", "In", "In", "In", "In", "As", "As", "As", "As", "As", "As", "In", "In", "In", "In", "In", "Ni", "In", "In", "As", "As", "As", "As", "As", "As", "Ni", "Ni", "Ni", "Ni", "Ni", "Ni", "Ni", "Ni", "Ni", "Ni", "Ni", "Ni", "Ni", "Ni", "Ni", "Ni", "Ta", "Ta", "Ta", "Ta", "Ta", "Ta", "Ta", "Ta", "Ni", "Ni", "Ni", "Ni", "Ni", "Ni", "Ni", "Ni", "Ni", "Ni", "Ni", "Ni", "Ni", "Ni", "Ni", "Ni", "Ni", "Ni", "Ni", "Ni", "Ni", "Ni", "Ni", "Ni", "Ta", "Ta", "Ta", "Ta", "Ta", "Ta", "Ta", "Ta", "Ni", "Ni", "Ni", "Ni", "Ni", "Ni", "Ni", "Ni", "Ni", "Ni", "Ni", "Ni", "Ni", "Ni", "Ni", "Ni", "Ni", "Ni", "Ni", "Ni", "Ni", "Ni", "Ni", "Ni", "Ta", "Ta", "Ta", "Ta", "Ta", "Ta", "Ta", "Ta", "Ni", "Ni", "Ni", "Ni", "Ni", "Ni", "Ni", "Ni", "Ni", "Ni", "Ni", "Ni", "Ni", "Ni", "Ni", "Ni"], "cartesian_positions_angstrom": [[-6.012, 8.27, -13.924], [1.53, 3.946, -13.918], [-0.624, 12.582, -13.911], [0.458, 8.266, -13.9], [-3.315, 10.434, -13.907], [-4.395, 14.756, -13.905], [-2.218, 6.129, -13.906], [-1.152, 1.809, -13.9], [-4.559, 6.317, -13.124], [0.827, 10.638, -13.104], [1.899, 6.316, -13.103], [-8.33, 8.491, -13.098], [-2.946, 12.79, -13.091], [-5.656, 10.641, -13.091], [-0.774, 4.185, -13.081], [-1.855, 8.5, -13.067], [-3.158, 4.428, -12.22], [-4.232, 8.751, -12.224], [2.223, 8.74, -12.201], [-5.364, 13.054, -12.209], [-2.587, 15.264, -12.162], [-0.418, 6.606, -12.152], [0.647, 2.301, -12.161], [-1.518, 10.911, -12.156], [-4.982, 15.502, -11.338], [-2.797, 6.869, -11.346], [-3.91, 11.153, -11.328], [-1.744, 2.55, -11.321], [-1.195, 13.328, -11.249], [-6.583, 9.04, -11.243], [-0.113, 9.013, -11.142], [0.934, 4.683, -11.12], [-3.646, 13.652, -10.675], [-0.37, 0.7, -10.637], [-5.102, 7.147, -10.635], [0.248, 11.484, -10.594], [-1.483, 5.036, -10.58], [1.363, 7.128, -10.555], [-6.246, 11.495, -10.534], [-2.504, 9.314, -10.522], [-0.175, 8.64, -8.53], [0.334, 4.37, -8.533], [-0.711, 12.872, -8.301], [-7.961, 8.742, -8.187], [-5.119, 8.553, -8.223], [-3.544, 12.966, -8.083], [-0.006, 2.289, -6.886], [-0.006, 6.498, -6.931], [0.003, 10.736, -6.874], [-4.297, 6.404, -6.9], [-4.323, 10.745, -6.907], [-4.347, 15.172, -6.881], [-6.478, 6.478, -5.344], [-6.478, 10.797, -5.344], [2.16, 6.478, -5.344], [-2.16, 2.16, -5.344], [-2.16, 6.478, -5.344], [-2.16, 10.797, -5.344], [-6.478, 8.638, -3.818], [-6.478, 12.957, -3.818], [2.16, 8.638, -3.818], [-2.16, 4.319, -3.818], [-2.16, 8.638, -3.818], [-2.16, 12.957, -3.818], [0.0, 12.957, -2.29], [-4.319, 8.638, -2.29], [-4.319, 12.957, -2.29], [-4.319, 17.276, -2.29], [0.0, 4.319, -2.29], [0.0, 8.638, -2.29], [-4.319, 6.478, -0.764], [-4.319, 10.797, -0.764], [-4.319, 15.116, -0.764], [0.0, 2.16, -0.764], [0.0, 6.478, -0.764], [0.0, 10.797, -0.764], [-2.16, 2.16, 0.764], [-2.16, 6.478, 0.764], [-2.16, 10.797, 0.764], [-2.16, 15.116, 0.764], [-6.478, 10.797, 0.764], [2.16, 6.478, 0.764], [-2.16, 4.319, 2.29], [-2.16, 8.638, 2.29], [-2.16, 12.957, 2.29], [-6.478, 8.638, 2.29], [-6.478, 12.957, 2.29], [2.16, 8.638, 2.29], [-4.319, 17.276, 3.818], [0.0, 4.319, 3.818], [0.0, 8.638, 3.818], [0.0, 12.957, 3.818], [-4.319, 8.638, 3.818], [-4.319, 12.957, 3.818], [0.0, 2.16, 5.344], [0.0, 6.478, 5.344], [0.0, 10.797, 5.344], [-4.319, 6.478, 5.344], [-4.319, 10.797, 5.344], [-4.319, 15.116, 5.344], [-2.139, 15.177, 6.87], [-6.457, 10.813, 6.909], [2.129, 6.392, 6.885], [2.138, 10.838, 6.838], [-2.162, 6.397, 6.888], [-2.15, 10.772, 6.86], [2.306, 8.636, 8.277], [-2.309, 12.978, 8.352], [-1.982, 8.574, 8.389], [-6.363, 8.671, 8.48], [-2.044, 4.258, 8.505], [1.718, 4.295, 8.597], [0.039, 1.028, 9.691], [-0.071, 12.663, 9.768], [-4.577, 13.711, 9.773], [0.252, 8.105, 9.83], [-4.095, 9.18, 9.904], [-0.243, 3.697, 9.89], [0.83, 5.52, 11.384], [-3.937, 11.632, 11.511], [-1.684, 3.348, 11.764], [3.579, 7.566, 11.767], [-0.236, 9.949, 11.785], [-1.318, 14.123, 11.828], [-2.903, 7.451, 11.891], [-6.559, 9.736, 11.907], [0.235, 12.258, 12.392], [-3.67, 14.31, 12.413], [-0.328, 1.43, 12.402], [1.212, 7.941, 12.468], [-5.225, 7.86, 12.572], [-6.372, 12.117, 12.596], [-2.533, 9.861, 12.576], [-1.556, 5.662, 12.611], [1.59, 10.31, 13.401], [2.625, 5.951, 13.383], [-2.184, 12.448, 13.425], [-7.628, 8.114, 13.433], [-1.132, 8.054, 13.467], [-0.078, 3.808, 13.462], [-3.898, 5.925, 13.502], [-4.92, 10.24, 13.567], [-4.561, 12.677, 14.259], [0.308, 6.189, 14.29], [2.975, 8.382, 14.291], [-0.788, 10.521, 14.313], [-1.915, 14.841, 14.354], [-2.429, 4.034, 14.348], [-7.295, 10.529, 14.381], [-3.497, 8.349, 14.402], [-3.102, 10.748, 15.148], [0.655, 8.576, 15.124], [1.752, 4.268, 15.132], [-4.236, 15.053, 15.13], [-0.984, 2.091, 15.161], [-0.438, 12.888, 15.172], [-2.04, 6.399, 15.174], [-5.842, 8.559, 15.194], [1.028, 10.936, 15.984], [2.111, 6.645, 15.967], [-2.761, 13.105, 15.979], [-1.65, 8.793, 15.986], [-0.573, 4.466, 15.974], [-8.162, 8.771, 15.983], [-5.43, 10.963, 15.993], [-4.374, 6.611, 16.003], [2.477, 9.011, 16.805], [-5.075, 13.336, 16.792], [-1.294, 11.171, 16.814], [-0.206, 6.853, 16.797], [0.866, 2.54, 16.825], [-6.709, 6.845, 16.825], [-3.989, 9.019, 16.835], [-2.915, 4.687, 16.82], [-4.722, 15.708, 17.66], [-3.629, 11.4, 17.666], [0.149, 9.232, 17.663], [1.233, 4.92, 17.653], [-6.336, 9.237, 17.663], [-0.941, 13.548, 17.668], [-2.546, 7.074, 17.664], [-1.472, 2.755, 17.661], [-0.033, 0.815, 18.511], [-3.275, 13.775, 18.512], [0.51, 11.614, 18.514], [1.589, 7.298, 18.511], [-5.965, 11.62, 18.509], [-4.887, 7.297, 18.514], [-2.186, 9.457, 18.514], [-1.104, 5.139, 18.506], [1.965, 9.678, 19.332], [-5.594, 13.997, 19.332], [-1.814, 11.838, 19.338], [-0.731, 7.521, 19.336], [0.346, 3.202, 19.332], [-7.218, 7.52, 19.334], [-4.514, 9.683, 19.336], [-3.433, 5.359, 19.333], [3.416, 7.742, 20.159], [-4.142, 12.064, 20.16], [-0.36, 9.904, 20.161], [0.72, 5.586, 20.156], [-6.84, 9.903, 20.159], [-1.441, 14.221, 20.161], [-3.058, 7.744, 20.159], [-1.98, 3.424, 20.157], [-3.777, 14.444, 21.005], [-2.698, 10.126, 21.003], [1.085, 7.97, 21.008], [-6.478, 12.287, 21.001], [-5.394, 7.968, 21.005], [0.007, 12.286, 21.009], [-1.616, 5.808, 21.001], [-0.538, 1.488, 21.004], [-7.733, 8.188, 21.852], [-2.336, 12.507, 21.855], [1.445, 10.353, 21.862], [2.524, 6.032, 21.855], [-5.035, 10.352, 21.856], [-3.953, 6.031, 21.853], [-1.25, 8.194, 21.856], [-0.178, 3.873, 21.851], [2.898, 8.421, 22.699], [-4.668, 12.739, 22.693], [-0.891, 10.579, 22.691], [0.193, 6.26, 22.683], [-7.368, 10.579, 22.688], [-6.294, 6.259, 22.694], [-3.572, 8.426, 22.691], [-2.497, 4.108, 22.699]]}}, {"contact_face": "(101)", "contact_strains_percent": [4.8, 2.9], "area_angstrom2": 111.9, "formula": "As49In43Ni84Ta21", "electron_barrier_eV": -0.38, "hole_barrier_eV": 0.63, "interface_energy_J_per_m2": 0.85, "rough_electron_barriers_at_the_semiconductors_upper_and_lower_faces_from_the_field_in_its_middle_eV": [-0.27, -0.5], "k_mesh": [4, 2, 1], "largest_force_eV_per_angstrom": 0.06, "relaxation_settled": true, "thickest_mixed_layer_angstrom": 0.0, "contact_atoms": 105, "contact_atoms_over_3.6_angstrom_from_the_semiconductors": 51, "structure_from_the_learned_potential": {"lattice_angstrom": [[-8.638, 0.0, 0.0], [-4.319, -12.957, 0.0], [-2.277, -4.595, 33.898]], "species": ["Ni", "Ni", "Ni", "Ni", "Ni", "Ni", "Ni", "Ta", "Ta", "Ta", "Ta", "Ta", "Ta", "Ta", "Ni", "Ni", "Ni", "Ni", "Ni", "Ni", "Ni", "Ni", "Ni", "Ni", "Ni", "Ni", "Ni", "Ni", "Ni", "Ni", "Ni", "Ni", "Ni", "Ni", "Ni", "As", "As", "As", "As", "As", "As", "As", "In", "In", "In", "In", "In", "In", "As", "As", "As", "As", "As", "As", "In", "In", "In", "In", "In", "In", "As", "As", "As", "As", "As", "As", "In", "In", "In", "In", "In", "In", "As", "As", "As", "As", "As", "As", "In", "In", "In", "In", "In", "In", "As", "As", "As", "As", "As", "As", "In", "In", "In", "In", "In", "In", "As", "As", "As", "As", "As", "As", "In", "In", "In", "In", "In", "In", "As", "As", "As", "As", "As", "As", "In", "In", "In", "In", "In", "In", "In", "As", "As", "As", "As", "As", "As", "Ni", "Ni", "Ni", "Ni", "Ni", "Ni", "Ni", "Ni", "Ni", "Ni", "Ni", "Ni", "Ni", "Ni", "Ni", "Ni", "Ni", "Ni", "Ni", "Ni", "Ni", "Ta", "Ta", "Ta", "Ta", "Ta", "Ta", "Ta", "Ni", "Ni", "Ni", "Ni", "Ni", "Ni", "Ni", "Ni", "Ni", "Ni", "Ni", "Ni", "Ni", "Ni", "Ni", "Ni", "Ni", "Ni", "Ni", "Ni", "Ni", "Ta", "Ta", "Ta", "Ta", "Ta", "Ta", "Ta", "Ni", "Ni", "Ni", "Ni", "Ni", "Ni", "Ni", "Ni", "Ni", "Ni", "Ni", "Ni", "Ni", "Ni"], "cartesian_positions_angstrom": [[-6.613, -2.437, -13.798], [-6.607, -6.128, -13.799], [-10.939, -11.686, -13.789], [-6.625, -9.834, -13.772], [-2.302, -0.576, -13.775], [-10.937, -7.988, -13.773], [-2.306, -4.281, -13.746], [-8.381, -4.28, -13.036], [-8.374, -0.558, -13.012], [-8.37, -8.008, -13.011], [-4.079, -9.81, -13.003], [-8.395, -11.714, -12.997], [-4.063, -2.428, -12.952], [-4.05, -6.133, -12.941], [-10.113, -6.153, -12.327], [-5.829, -0.602, -12.318], [-1.489, -2.412, -12.322], [-5.822, -7.954, -12.311], [-5.834, -11.683, -12.31], [-5.826, -4.285, -12.307], [-10.155, -9.846, -12.31], [-7.714, -2.443, -11.376], [-7.698, -6.119, -11.38], [-12.06, -11.603, -11.339], [-7.755, -9.905, -11.323], [-3.411, -0.56, -11.205], [-3.409, -8.038, -11.204], [-3.446, -4.259, -11.161], [-9.502, -4.29, -10.759], [-5.257, -9.784, -10.76], [-0.804, -0.563, -10.72], [-9.44, -7.987, -10.727], [-9.558, -11.747, -10.754], [-5.209, -2.426, -10.72], [-5.181, -6.127, -10.704], [-6.801, -0.59, -10.183], [-2.274, -6.148, -10.171], [-6.782, -7.965, -10.176], [-6.736, -4.28, -10.16], [-2.218, -2.418, -10.145], [-6.511, -11.676, -10.098], [-10.794, -9.846, -10.087], [-4.348, -4.321, -8.598], [-4.393, -0.075, -8.588], [-4.388, -8.581, -8.574], [-8.778, -8.71, -8.3], [-8.843, -4.328, -8.302], [-4.482, -12.898, -8.285], [-8.642, -6.504, -6.843], [-8.642, -2.149, -6.84], [-4.319, -6.46, -6.954], [-4.32, -2.187, -6.957], [-8.628, -10.908, -6.887], [-4.31, -10.7, -6.881], [-6.478, -10.797, -5.344], [-6.478, -6.478, -5.344], [-10.797, -10.797, -5.344], [-2.16, -6.478, -5.344], [-2.16, -2.16, -5.344], [-6.478, -2.16, -5.344], [-6.478, -8.638, -3.818], [-6.478, -4.319, -3.818], [-10.797, -8.638, -3.818], [-2.16, -4.319, -3.818], [-2.16, 0.0, -3.818], [-6.478, 0.0, -3.818], [0.0, 0.0, -2.29], [-4.319, -8.638, -2.29], [-4.319, 0.0, -2.29], [-8.638, -8.638, -2.29], [-8.638, -4.319, -2.29], [-4.319, -4.319, -2.29], [-4.319, -10.797, -0.764], [-4.319, -6.478, -0.764], [-8.638, -10.797, -0.764], [-8.638, -6.478, -0.764], [-8.638, -2.16, -0.764], [-4.319, -2.16, -0.764], [-6.478, -2.16, 0.764], [-10.797, -10.797, 0.764], [-2.16, -2.16, 0.764], [-6.478, -10.797, 0.764], [-6.478, -6.478, 0.764], [-10.797, -6.478, 0.764], [-6.478, 0.0, 2.29], [-10.797, -8.638, 2.29], [-2.16, 0.0, 2.29], [-6.478, -8.638, 2.29], [-6.478, -4.319, 2.29], [-2.16, -4.319, 2.29], [-4.319, -4.319, 3.818], [-4.319, 0.0, 3.818], [-8.638, -4.319, 3.818], [0.0, 0.0, 3.818], [-4.319, -8.638, 3.818], [-8.638, -8.638, 3.818], [-4.319, -2.16, 5.344], [-8.638, -10.797, 5.344], [-8.638, -2.16, 5.344], [-4.319, -10.797, 5.344], [-4.319, -6.478, 5.344], [-8.638, -6.478, 5.344], [-2.151, -6.405, 6.846], [-2.209, -2.184, 6.924], [-6.48, -6.542, 6.852], [-6.434, -2.125, 6.824], [-10.805, -10.792, 6.805], [-6.471, -10.853, 6.91], [-6.502, -4.311, 8.295], [-10.718, -8.629, 8.311], [-10.849, -12.917, 8.378], [-2.39, -4.352, 8.466], [-6.592, -8.681, 8.437], [-6.705, -12.964, 8.563], [-8.742, -3.691, 9.566], [-4.282, -8.742, 9.703], [-8.636, -0.77, 9.759], [-8.794, -9.063, 10.096], [-4.638, -4.407, 10.152], [-9.172, -12.244, 10.278], [-6.538, -12.565, 11.43], [-11.789, -10.767, 11.649], [-7.606, -5.224, 11.692], [-2.414, -7.043, 11.827], [-2.426, -3.252, 11.889], [-6.569, -1.574, 11.97], [-6.566, -8.775, 12.004], [-8.26, -10.632, 12.172], [-8.481, -3.118, 12.235], [-8.495, -7.277, 12.246], [-4.138, -8.73, 12.272], [-4.141, -1.505, 12.286], [-12.703, -12.756, 12.316], [-3.79, -5.172, 12.416], [-5.865, -3.723, 12.708], [-9.938, -5.184, 12.871], [-5.854, -6.681, 12.851], [-10.168, -12.415, 12.858], [-10.216, -9.059, 12.916], [-5.75, -10.715, 13.052], [-1.584, -1.453, 13.136], [-7.706, -12.559, 13.848], [-12.006, -10.718, 13.923], [-3.392, -7.045, 13.962], [-3.42, -3.268, 13.977], [-7.681, -5.183, 13.969], [-7.731, -1.488, 13.984], [-7.75, -8.916, 13.976], [-5.159, -1.453, 14.569], [-9.485, -7.079, 14.595], [-9.433, -10.753, 14.619], [-9.461, -3.332, 14.636], [-5.162, -8.816, 14.639], [-5.111, -5.157, 14.671], [-5.155, -12.569, 14.672], [-2.576, -5.174, 15.386], [-11.217, -12.573, 15.401], [-11.239, -8.893, 15.422], [-6.895, -10.735, 15.417], [-6.922, -7.036, 15.417], [-2.625, -1.444, 15.445], [-6.898, -3.328, 15.419], [-4.392, -3.29, 16.222], [-8.698, -5.197, 16.2], [-4.374, -7.025, 16.234], [-8.707, -8.881, 16.218], [-4.366, -10.706, 16.206], [-8.665, -12.59, 16.179], [-8.706, -1.476, 16.229], [-1.817, -3.32, 16.978], [-6.139, -5.182, 16.994], [-10.448, -7.025, 16.961], [-6.128, -8.88, 16.995], [-10.442, -10.734, 16.971], [-6.128, -12.569, 17.012], [-6.126, -1.465, 16.959], [-7.904, -3.331, 17.758], [-3.587, -5.164, 17.759], [-7.901, -7.037, 17.765], [-3.586, -8.884, 17.782], [-7.899, -10.725, 17.763], [-12.222, -12.576, 17.763], [-3.591, -1.46, 17.783], [-1.04, -1.474, 18.555], [-5.363, -3.323, 18.552], [-9.677, -5.176, 18.535], [-5.356, -7.029, 18.574], [-9.674, -8.879, 18.532], [-5.354, -10.724, 18.576], [-9.671, -12.58, 18.532], [-2.801, -3.316, 19.319], [-7.12, -5.19, 19.326], [-2.788, -7.012, 19.304], [-7.103, -8.88, 19.344], [-11.416, -10.74, 19.31], [-7.114, -12.554, 19.336], [-7.115, -1.482, 19.314]]}, "structure_relaxed_in_r2scan": {"lattice_angstrom": [[-8.638, 0.0, 0.0], [-4.319, -12.957, 0.0], [-2.297, -4.599, 33.873]], "species": ["Ni", "Ni", "Ni", "Ni", "Ni", "Ni", "Ni", "Ta", "Ta", "Ta", "Ta", "Ta", "Ta", "Ta", "Ni", "Ni", "Ni", "Ni", "Ni", "Ni", "Ni", "Ni", "Ni", "Ni", "Ni", "Ni", "Ni", "Ni", "Ni", "Ni", "Ni", "Ni", "Ni", "Ni", "Ni", "As", "As", "As", "As", "As", "As", "As", "In", "In", "In", "In", "In", "In", "As", "As", "As", "As", "As", "As", "In", "In", "In", "In", "In", "In", "As", "As", "As", "As", "As", "As", "In", "In", "In", "In", "In", "In", "As", "As", "As", "As", "As", "As", "In", "In", "In", "In", "In", "In", "As", "As", "As", "As", "As", "As", "In", "In", "In", "In", "In", "In", "As", "As", "As", "As", "As", "As", "In", "In", "In", "In", "In", "In", "As", "As", "As", "As", "As", "As", "In", "In", "In", "In", "In", "In", "In", "As", "As", "As", "As", "As", "As", "Ni", "Ni", "Ni", "Ni", "Ni", "Ni", "Ni", "Ni", "Ni", "Ni", "Ni", "Ni", "Ni", "Ni", "Ni", "Ni", "Ni", "Ni", "Ni", "Ni", "Ni", "Ta", "Ta", "Ta", "Ta", "Ta", "Ta", "Ta", "Ni", "Ni", "Ni", "Ni", "Ni", "Ni", "Ni", "Ni", "Ni", "Ni", "Ni", "Ni", "Ni", "Ni", "Ni", "Ni", "Ni", "Ni", "Ni", "Ni", "Ni", "Ta", "Ta", "Ta", "Ta", "Ta", "Ta", "Ta", "Ni", "Ni", "Ni", "Ni", "Ni", "Ni", "Ni", "Ni", "Ni", "Ni", "Ni", "Ni", "Ni", "Ni"], "cartesian_positions_angstrom": [[-6.614, -2.434, -13.795], [-6.61, -6.134, -13.8], [-10.941, -11.684, -13.775], [-6.627, -9.838, -13.758], [-2.307, -0.576, -13.758], [-10.939, -7.983, -13.764], [-2.308, -4.283, -13.734], [-8.384, -4.278, -13.014], [-8.382, -0.55, -12.99], [-8.379, -8.017, -12.994], [-4.082, -9.812, -12.977], [-8.403, -11.709, -12.979], [-4.07, -2.426, -12.934], [-4.062, -6.137, -12.93], [-10.108, -6.15, -12.323], [-5.814, -0.602, -12.327], [-1.478, -2.416, -12.322], [-5.812, -7.96, -12.32], [-5.827, -11.689, -12.307], [-5.809, -4.285, -12.321], [-10.147, -9.835, -12.315], [-7.727, -2.437, -11.404], [-7.712, -6.132, -11.415], [-12.094, -11.6, -11.326], [-7.785, -9.918, -11.319], [-3.437, -0.549, -11.224], [-3.431, -8.041, -11.222], [-3.444, -4.272, -11.215], [-9.51, -4.29, -10.725], [-5.295, -9.782, -10.738], [-0.832, -0.57, -10.688], [-9.46, -7.988, -10.69], [-9.6, -11.746, -10.736], [-5.232, -2.433, -10.693], [-5.224, -6.127, -10.687], [-6.829, -0.599, -10.206], [-2.264, -6.147, -10.162], [-6.815, -7.959, -10.195], [-6.823, -4.278, -10.206], [-2.23, -2.418, -10.144], [-6.518, -11.673, -10.091], [-10.807, -9.848, -10.085], [-4.433, -4.312, -8.678], [-4.428, -0.09, -8.631], [-4.419, -8.553, -8.618], [-8.808, -8.712, -8.307], [-8.891, -4.325, -8.295], [-4.51, -12.887, -8.295], [-8.635, -6.506, -6.834], [-8.634, -2.14, -6.833], [-4.32, -6.442, -6.962], [-4.32, -2.193, -6.962], [-8.627, -10.918, -6.891], [-4.309, -10.68, -6.886], [-6.478, -10.797, -5.344], [-6.478, -6.478, -5.344], [-10.797, -10.797, -5.344], [-2.16, -6.478, -5.344], [-2.16, -2.16, -5.344], [-6.478, -2.16, -5.344], [-6.478, -8.638, -3.818], [-6.478, -4.319, -3.818], [-10.797, -8.638, -3.818], [-2.16, -4.319, -3.818], [-2.16, 0.0, -3.818], [-6.478, 0.0, -3.818], [0.0, 0.0, -2.29], [-4.319, -8.638, -2.29], [-4.319, 0.0, -2.29], [-8.638, -8.638, -2.29], [-8.638, -4.319, -2.29], [-4.319, -4.319, -2.29], [-4.319, -10.797, -0.764], [-4.319, -6.478, -0.764], [-8.638, -10.797, -0.764], [-8.638, -6.478, -0.764], [-8.638, -2.16, -0.764], [-4.319, -2.16, -0.764], [-6.478, -2.16, 0.764], [-10.797, -10.797, 0.764], [-2.16, -2.16, 0.764], [-6.478, -10.797, 0.764], [-6.478, -6.478, 0.764], [-10.797, -6.478, 0.764], [-6.478, 0.0, 2.29], [-10.797, -8.638, 2.29], [-2.16, 0.0, 2.29], [-6.478, -8.638, 2.29], [-6.478, -4.319, 2.29], [-2.16, -4.319, 2.29], [-4.319, -4.319, 3.818], [-4.319, 0.0, 3.818], [-8.638, -4.319, 3.818], [0.0, 0.0, 3.818], [-4.319, -8.638, 3.818], [-8.638, -8.638, 3.818], [-4.319, -2.16, 5.344], [-8.638, -10.797, 5.344], [-8.638, -2.16, 5.344], [-4.319, -10.797, 5.344], [-4.319, -6.478, 5.344], [-8.638, -6.478, 5.344], [-2.147, -6.408, 6.864], [-2.211, -2.171, 6.937], [-6.478, -6.529, 6.866], [-6.429, -2.107, 6.848], [-10.802, -10.783, 6.831], [-6.473, -10.838, 6.939], [-6.499, -4.301, 8.299], [-10.688, -8.621, 8.332], [-10.854, -12.9, 8.393], [-2.377, -4.34, 8.462], [-6.589, -8.648, 8.449], [-6.71, -12.964, 8.554], [-8.729, -3.636, 9.6], [-4.263, -8.692, 9.74], [-8.639, -0.765, 9.808], [-8.773, -9.037, 10.173], [-4.622, -4.451, 10.156], [-9.138, -12.265, 10.293], [-6.526, -12.558, 11.484], [-11.731, -10.762, 11.653], [-7.602, -5.238, 11.671], [-2.415, -7.048, 11.835], [-2.406, -3.264, 11.91], [-6.545, -1.563, 11.992], [-6.533, -8.782, 12.049], [-8.235, -10.631, 12.184], [-8.466, -3.168, 12.299], [-8.448, -7.272, 12.285], [-4.095, -8.74, 12.294], [-4.095, -1.515, 12.27], [-12.676, -12.744, 12.321], [-3.798, -5.18, 12.398], [-5.876, -3.738, 12.73], [-9.985, -5.203, 12.928], [-5.858, -6.643, 12.822], [-10.16, -12.382, 12.864], [-10.185, -9.081, 12.909], [-5.712, -10.724, 13.062], [-1.56, -1.461, 13.141], [-7.72, -12.577, 13.88], [-12.01, -10.722, 13.936], [-3.408, -7.034, 13.972], [-3.43, -3.283, 13.985], [-7.707, -5.208, 13.974], [-7.749, -1.493, 13.991], [-7.748, -8.927, 13.997], [-5.161, -1.468, 14.557], [-9.482, -7.092, 14.608], [-9.424, -10.756, 14.62], [-9.457, -3.346, 14.649], [-5.149, -8.811, 14.641], [-5.114, -5.168, 14.662], [-5.149, -12.582, 14.662], [-2.586, -5.179, 15.405], [-11.211, -12.584, 15.395], [-11.238, -8.894, 15.419], [-6.892, -10.747, 15.419], [-6.922, -7.045, 15.426], [-2.631, -1.449, 15.444], [-6.897, -3.339, 15.416], [-4.385, -3.298, 16.221], [-8.712, -5.209, 16.216], [-4.364, -7.026, 16.246], [-8.71, -8.89, 16.226], [-4.37, -10.711, 16.207], [-8.677, -12.601, 16.182], [-8.711, -1.484, 16.232], [-1.826, -3.324, 16.985], [-6.148, -5.19, 16.989], [-10.452, -7.032, 16.968], [-6.13, -8.887, 16.99], [-10.454, -10.741, 16.968], [-6.137, -12.576, 17.0], [-6.136, -1.479, 16.951], [-7.917, -3.341, 17.752], [-3.6, -5.163, 17.764], [-7.905, -7.043, 17.765], [-3.595, -8.893, 17.776], [-7.906, -10.731, 17.756], [-12.23, -12.582, 17.754], [-3.603, -1.467, 17.776], [-1.058, -1.474, 18.548], [-5.382, -3.326, 18.539], [-9.696, -5.179, 18.533], [-5.371, -7.034, 18.565], [-9.692, -8.884, 18.523], [-5.368, -10.73, 18.559], [-9.69, -12.589, 18.521], [-2.826, -3.317, 19.308], [-7.141, -5.193, 19.308], [-2.811, -7.016, 19.29], [-7.123, -8.887, 19.322], [-11.443, -10.748, 19.299], [-7.138, -12.563, 19.316], [-7.137, -1.49, 19.29]]}}], "notes_on_the_results": {"notes": ["in cells 1, 2 and 3 the two interfaces together are rich in the semiconductor's anions, as the search could choose among a face's endings and add atoms; a real contact with fewer to draw on could have another barrier", "at electron barriers under 0.11 eV the Fermi level is inside r²SCAN's own conduction band, whose electrons may hold the barrier up", "in 1 of its 3 cells the two crystals have mixed, so the interface isn't abrupt: the barrier there is that of the mixed layer found, and not of the contact's own crystal and face, and the interface energy includes the heat of that reaction, as far as this thin cell and short search let it go", "the search could add or remove atoms at the chemical potentials given, as if from a reservoir, and the interface energy includes what that gained; had the two crystals been their only source, with pure elements left over, the same cells would give 1.31 J/m², or less if those elements reacted in turn"]}, "run_times": ["structure search with the learned potential PET-MAD, 4 runs (153 to 230 atoms): 919 to 1,472 s each on 16 vCPUs (AMD EPYC).", "r²SCAN relaxation in our DFT code (153 atoms): 240 s on 16 vCPUs (AMD EPYC).", "r²SCAN single point in our DFT code (153 atoms): 1,304 s on 60 vCPUs (Intel Xeon).", "r²SCAN relaxation in our DFT code, 2 runs (197 to 230 atoms): 269 to 341 s each on 60 vCPUs (AMD EPYC).", "r²SCAN single point in our DFT code, 2 runs (197 to 230 atoms): 240 to 455 s each on 60 vCPUs (AMD EPYC, Intel Xeon)."]}